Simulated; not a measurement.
{"property": "core-level binding energies and their shifts (XPS)", "surface": "bare Ru(0001)", "species": "H (hydrogen atom), adsorbed whole. It is bonded to 3 Ru of the surface, in a hollow with no atom of the next layer beneath it.", "structure_from": "r²SCAN+rVV10 in our DFT code relaxed it, after a search with a learned potential. It's the lowest structure found in which the adsorbate stays whole, and its reactions, which may lead lower, weren't searched for. In that functional it lies at -3.05 eV from the clean slab and the free adsorbate.", "series": ["Core levels after adsorption of single atoms on bare Ru(0001), changing the element", "Core levels after adsorption of H on the close-packed faces of bare metals, changing the metal", "Core levels after adsorption of H on the metals, nitrides and oxides that meet in selective deposition, changing the surface", "Core levels after adsorption of H on Ru(0001), changing how the surface is ended"], "slab": "The slab was cut from the bulk crystal, with 4 atomic layers. The lowest 2 are held at the bulk's places. Here its cell has 64 Ru and H in all, on 1.01 nm², which makes 0.99 of the added species per nm².", "definition": "A binding energy is the energy that takes one electron out of that atom's core shell, with the other electrons relaxed and the nuclei held, as in the main line of an X-ray photoelectron spectrum (XPS). It counts from the Fermi level. For a shift from a gas, the clean face's work function is added. A shift is this line less the other, so that a positive one is a higher binding energy. Its initial-state part is the change in the depth of the shell's Kohn–Sham level without a hole, and its final-state part is the rest, which is negative where the hole is better screened. Satellites, multiplets and vibrations are left out.", "method": "Plane-wave PAW DFT in VASP 6.6.1, in r²SCAN, RPBE and PBEsol, all on that one structure, with a cutoff of 450 eV, real-space projectors, Gaussian smearing of 0.15 eV, a shifted 3×3 mesh, and the Coulomb kernel cut off across the vacuum. The PAW files are Ru and H. Each energy is the difference of two self-consistent total energies, with and without the hole (ΔSCF). The hole is spherical and has no spin, and the rest of the core is frozen. The runs have no spin. The electron goes to the Fermi level. Our own classical correction, for a charge and its mirror image with the calculated dipole, takes out the repulsion of the hole's periodic images. Charges are Bader's, from critic2, and count the hole's own. They're only a rough guide to a shift, since a hole makes its atom's basin swell, and the border between two atoms of one element moves easily. So a species' gain of Bader electrons overstates what the hole draws from the slab, most of all where its atom is bonded to the surface. A bond here is a distance within about 0.4 Å of the sum of two covalent radii.", "scale": "The calculation gives only differences, so each functional is made to match one measured line of each element, which no shift depends on: Ru 3d5/2 at 280 eV from the Fermi level in ruthenium (as given by the X-Ray Data Booklet).", "known_errors": "Our lab check was on faces of metals, clean and with atoms or small molecules. r²SCAN missed 19 measured shifts of the substrate's own top atoms by 0.07 eV on average, or 20% of their mean size (RPBE by 0.06 eV and PBEsol by 0.06 eV), and by 0.1 at most, and had the right sign in 15 of the 15 of 0.2 eV or more. It missed 34 binding energies by 0.20 eV on average, or 0.05% (RPBE by 0.26 eV and PBEsol by 0.27 eV), and by 0.7 at most. In a change of those from one species or surface to another it missed by 0.29 eV, or 23% of the changes' mean size. That met our own marks. On the molecules by which we chose the PAW files, r²SCAN's shifts differed on average from those of all-electron PySCF, whose whole core relaxes, by 0.34 eV for Ru (5%; 3 molecules; 0.07 eV in the final-state part alone). In tests on Al, Cu or Ru, a line moved by 0.02 eV on average and 0.07 at most with the holes twice as far apart, at the same coverage (6 holes, in PBEsol); by 0.01 eV on average and 0.02 at most with a finer k-mesh (6 holes, in PBEsol); by 0.04 eV on average and 0.14 at most with a cutoff of 600 eV and exact projectors (6 holes, in r²SCAN). At the top of a tall species the holes' distance moved one by 0.11 eV. No thicker slab of a metal was tested. No shift of a surface species from a free molecule was checked against measurements, and such a one also has the error of the face's vacuum level. The lines are for this coverage, and include the field of the species in the other cells. In three PBEsol tests outside metals, a quarter of the coverage moved a line by 0.14 to 0.37 eV, or 14 to 27% of the species' change to the vacuum level. A line also depends on its structure: bonds 0.02 Å shorter moved one molecule's Hf 4f by 0.22 eV.", "substrate": {"about": "Its own lines are of a hole in a supercell of 96 atoms of the bulk crystal, at the slab's calculated lattice. The scales' crystals have lattices of their own, so even a pure metal's line can differ a little from the one that sets its scale.", "binding_energy_eV": {"Ru 3d5/2": {"r²SCAN": 279.99, "RPBE": 280.0, "PBEsol": 279.99}}, "clean_face's_work_function_eV": {"r²SCAN": 5.05, "RPBE": 4.87, "PBEsol": 5.17}, "work_function_with_the_species_in_r²SCAN_eV": 5.05}, "lines": [{"line": "Ru 3d5/2", "atom": "Ru1", "which_is": "surface Ru bonded to H and 9 Ru", "atoms_like_it_with_itself": 3, "bond_lengths_ang": {"H": [1.89], "Ru": "2.59 to 2.73"}, "height_over_the_clean_face's_outermost_heavy_atom_ang": 0.0, "binding_energy_eV": {"r²SCAN": 279.68, "RPBE": 279.68, "PBEsol": 279.69}, "shifts": [{"from": "the substrate's own line", "eV": {"r²SCAN": -0.31, "RPBE": -0.31, "PBEsol": -0.3}, "initial-state_part_in_r²SCAN_eV": -0.25, "final-state_part_in_r²SCAN_eV": -0.06}], "in_r²SCAN": {"bader_charge_without_and_with_the_hole_e": [0.02, -0.26], "correction_for_the_hole's_images_already_included_eV": 0.0}}], "agreement_of_the_functionals": {"shifts_whose_sign_they_agree_on": 1, "shifts_whose_sign_they_disagree_on": 0, "their_mean_span": "0.02 eV, or 5% of the shifts' mean size"}, "clean_face's_top_atoms'_binding_energies_in_r²SCAN_eV": ["Ru bonded to 9 Ru, 0.0 Å deep: 279.65", "Ru bonded to 12 Ru, 2.0 Å deep: 280.16"], "structure": {"about": "In Å, with z along the outward normal. The atoms with lines are numbered, and the rest of the species and the slab's nearest atoms follow.", "cell_ang": [[10.788, 0.0, 0.0], [-5.394, 9.343, 0.0], [0.0, 0.0, 18.0]], "atoms": ["Ru1 0.00 0.00 0.00", "H 1.36 -0.78 1.06", "Ru 0.02 -1.57 -2.07", "Ru -1.34 0.77 -2.08", "Ru 1.37 0.77 -2.07", "Ru -1.33 2.33 -0.02", "Ru -2.68 -0.01 -0.02", "Ru 1.36 2.34 -0.02", "Ru -1.35 -2.35 -0.02", "Ru 1.36 -2.36 0.00", "Ru 2.73 0.00 0.00"]}, "run_times": ["the ground state of a slab in VASP, in PBEsol and then RPBE and then r²SCAN (65 atoms): 822 s on 16 vCPUs (Intel Xeon).", "a core hole of a slab in VASP, in PBEsol and then RPBE and then r²SCAN (65 atoms): 1,119 s on 16 vCPUs (AMD EPYC)."]}